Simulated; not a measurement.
{"material": "amorphous SiO₂/largely crystalline HfO₂ with an oxide layer of 75% Ba and 25% Mg", "family": "dipole layers between amorphous silica and largely crystalline hafnia", "design": {"dopant": "Ba", "codopant": "Mg", "share": 25}, "added_cations_1e14_per_cm2": {"Ba": 5.44, "Mg": 1.81}, "method": "Learned potentials made this structure. NEP89 quenched the two films, and PET-MAD relaxed them, and then, with every mass set to 25 u, melted the middle of the stack at 5000 K, held it at 3200 K for 4.5 ps, cooled it to 1400 K in 9 ps and then to 100 K, and relaxed it. r²SCAN at 500 eV (PAW, Γ point, dipole correction) then relaxed it for up to 12 steps, towards 0.12 eV/Å. Atoms tagged 0 stayed where the potentials put them, and those tagged 2 moved as one body. The undoped stacks' and crystalline oxides' values were calculated beforehand in the DFT code, with the same PAW files. A threshold shift is the vacuum step of a blank, which is the same stack with a layer of HfO₂, less this stack's.", "check_against_measurements": "This method missed its check: for six elements, differences between mean shifts were 0.32 V off, where 0.25 was allowed and predicting no change gives 0.44. That supports a large change's direction, and not its size. The other quantities are unchecked. No measured shift was compared for Ba.", "limits": "There is no silicon channel, gate metal or fixed charge, and the layer was put at the interface by hand. The potentials have no explicit long-range electrostatics. PET-MAD's energies favour large dipoles more than r²SCAN's do, so it probably exaggerates differences between layers. The slab's free faces can set its gap. The melt's height is fixed by an assumed volume for each oxide, which the added thickness mostly repeats.", "note": "This is one small glass. Its step scatters from glass to glass by 0.6 to 1.2 V, depending on the layer, so only the mean of many is a prediction. A state's shares are as the DFT code divides it among the atoms, and another division would give other shares.", "zero_of_the_shifts": "The blank only adds HfO₂ to HfO₂, which should shift nothing, yet its vacuum step lies 0.26 ± 0.05 V from that of the stack with no layer, for an unknown cause. So the zero of these shifts is unsure by about that much, and those from the blank were mostly more negative than the measured ones.", "threshold_shift_of_all_cells_V": {"mean": -1.314, "standard_error": 0.082, "cells": 126, "mean_from_the_stack_with_no_layer": -1.048}, "r2SCAN": {"vacuum_step_hafnia_less_silica_eV": -0.224, "slab_gap_eV": 3.914, "highest_filled_state_shares": {"O": 0.93, "Si": 0.0, "Hf": 0.06, "Ba": 0.01, "Mg": 0.0}, "lowest_empty_state_shares": {"O": 0.58, "Si": 0.08, "Hf": 0.05, "Ba": 0.28, "Mg": 0.01}, "threshold_shift_V": -1.721, "largest_force_left_eV_per_angstrom": 0.049, "dopants": {"Ba": {"effective_coordination_number": 5.42, "oxygen_bond_angstrom": 2.733, "share_of_its_oxygens_on_Si": 0.59, "share_of_its_oxygens_on_Hf": 0.52}, "Mg": {"effective_coordination_number": 4.94, "oxygen_bond_angstrom": 2.051, "share_of_its_oxygens_on_Si": 0.3, "share_of_its_oxygens_on_Hf": 0.7}}, "Si_O_Si_bridges": 43, "oxygens_on_one_Si": 10, "O_O_bonds": 0}, "structure_from_the_learned_potentials": {"cell_angstrom": [10.5, 10.5, 29.0], "elements": "O O O O O Si Si O Si Si Si Si O O O O O O Si O O O Si O Si Si O Si Si O O O O O O Si O O O O Si O O O O Si Si Si O O O Si Si Si O O O O O O O Si O O O Si O O Si Si O O Hf Hf O Hf Hf O Hf O O O O O Hf O O O O Hf O O Hf Hf Hf Hf Hf O Hf O O Hf Hf O O O O O O O O Hf O O Hf O Hf O O O O O Hf O O Hf O O O O O Hf O O O O Hf O Hf O O O Hf O O Ba Ba O Mg Ba Mg O Ba O Ba Ba O O O O", "tags": "1110001010101101001111000100110001011100111010110101001111011100011100002121211222111211111221211111222121112222222222212111111221222111211212221111111111111111", "positions_angstrom": [[7.724, 0.466, 10.095], [0.868, 8.036, 8.833], [8.924, 7.564, 12.169], [3.056, 2.138, 5.133], [9.836, 2.84, 7.426], [6.588, 8.017, 8.383], [8.653, 6.142, 11.392], [6.633, 6.939, 7.179], [2.466, 8.208, 8.985], [5.746, 5.693, 6.691], [4.375, 3.785, 10.837], [9.728, 3.36, 5.872], [9.584, 9.286, 10.184], [9.048, 3.535, 16.506], [7.892, 8.933, 8.228], [2.834, 3.366, 10.403], [4.562, 0.267, 6.301], [6.863, 2.815, 7.366], [5.722, 6.533, 11.089], [8.654, 2.333, 11.821], [6.449, 0.896, 12.38], [6.235, 7.488, 9.84], [1.737, 2.535, 5.967], [1.404, 1.349, 7.043], [3.181, 6.99, 6.546], [0.191, 6.683, 9.488], [0.522, 5.616, 8.375], [4.098, 9.515, 7.167], [9.628, 8.98, 11.782], [2.848, 8.448, 15.416], [2.936, 9.624, 8.319], [5.341, 8.984, 8.056], [10.031, 4.957, 5.997], [0.718, 8.903, 12.103], [1.696, 6.51, 6.145], [1.754, 2.163, 10.785], [2.844, 8.28, 10.578], [1.103, 5.631, 17.691], [3.284, 7.019, 8.181], [5.412, 4.876, 8.052], [1.763, 7.713, 11.704], [0.72, 1.763, 9.51], [4.632, 5.395, 10.625], [1.871, 3.975, 6.735], [0.746, 2.814, 11.933], [6.883, 3.196, 5.771], [9.796, 3.351, 12.394], [8.375, 3.643, 14.996], [3.531, 8.483, 6.044], [9.759, 3.403, 14.035], [0.426, 2.668, 5.011], [1.89, 7.355, 14.629], [5.512, 3.273, 8.166], [0.095, 1.511, 7.999], [9.128, 6.504, 9.851], [7.108, 5.709, 11.46], [1.001, 6.522, 10.902], [9.497, 4.863, 11.898], [6.562, 4.777, 5.642], [2.399, 5.993, 15.413], [8.868, 10.253, 12.466], [8.68, 10.052, 9.09], [9.449, 0.382, 7.901], [4.343, 6.039, 5.966], [8.344, 2.953, 5.164], [7.904, 0.899, 11.718], [5.34, 2.914, 9.736], [5.252, 7.456, 12.272], [0.892, 5.282, 6.837], [4.426, 1.811, 5.924], [4.299, 2.592, 7.347], [5.72, 2.302, 5.076], [7.383, 1.802, 23.559], [10.462, 1.424, 19.988], [2.13, 0.658, 23.978], [0.619, 5.131, 19.561], [3.882, 1.809, 23.558], [5.603, 9.715, 20.396], [0.263, 8.606, 19.613], [2.127, 5.912, 23.986], [0.38, 3.062, 21.98], [9.13, 8.352, 23.928], [1.063, 6.905, 20.068], [9.098, 4.84, 20.267], [3.816, 3.065, 19.834], [5.635, 0.658, 23.982], [7.319, 5.223, 18.39], [10.374, 3.15, 18.785], [2.233, 9.446, 20.29], [6.66, 0.632, 19.38], [8.378, 1.794, 19.695], [0.377, 5.587, 22.171], [3.878, 7.062, 23.556], [2.416, 0.089, 18.464], [9.13, 9.72, 22.449], [5.642, 8.83, 16.812], [7.731, 6.452, 19.981], [5.369, 4.277, 20.287], [8.318, 3.431, 18.436], [6.818, 2.166, 17.693], [9.128, 5.91, 23.989], [0.379, 1.805, 23.559], [5.631, 9.723, 22.453], [4.107, 3.731, 17.881], [5.63, 5.914, 23.985], [1.415, 8.581, 17.881], [4.738, 1.355, 19.051], [2.091, 1.648, 19.773], [7.382, 0.337, 22.161], [5.629, 3.1, 23.933], [9.131, 3.097, 23.941], [2.129, 9.726, 22.45], [2.127, 8.353, 23.922], [0.379, 8.313, 21.969], [7.38, 7.059, 23.558], [0.379, 0.34, 22.163], [9.13, 4.469, 22.466], [7.389, 3.06, 21.98], [5.626, 8.354, 23.928], [2.866, 1.244, 16.859], [3.881, 8.314, 21.97], [7.67, 5.053, 14.789], [2.674, 7.109, 17.273], [2.215, 4.285, 20.343], [0.345, 7.663, 14.753], [4.851, 2.033, 16.863], [5.259, 0.114, 15.954], [7.385, 8.309, 21.972], [3.879, 5.586, 22.173], [4.798, 6.916, 16.811], [3.883, 0.34, 22.166], [5.63, 4.474, 22.463], [2.132, 3.099, 23.933], [4.537, 2.672, 15.049], [6.977, 9.815, 18.008], [3.951, 9.142, 18.163], [0.378, 7.061, 23.555], [9.074, 7.502, 19.06], [4.188, 8.177, 19.936], [9.129, 0.653, 23.979], [9.437, 10.009, 20.401], [7.382, 5.586, 22.172], [2.127, 4.472, 22.462], [3.882, 3.062, 21.976], [7.122, 8.367, 15.651], [1.462, 3.595, 16.29], [9.037, 6.773, 16.249], [7.432, 2.384, 14.662], [5.184, 5.506, 18.522], [5.177, 5.898, 14.364], [5.83, 2.419, 13.562], [4.797, 3.408, 12.311], [4.762, 10.347, 10.678], [3.472, 6.556, 19.016], [8.182, 0.218, 15.739], [3.112, 0.267, 14.392], [2.583, 0.936, 11.398], [0.377, 0.253, 18.452], [2.456, 7.24, 13.061], [5.902, 7.126, 19.656]]}, "structure_after_r2SCAN": {"cell_angstrom": [10.5, 10.5, 29.0], "elements": "O O O O O Si Si O Si Si Si Si O O O O O O Si O O O Si O Si Si O Si Si O O O O O O Si O O O O Si O O O O Si Si Si O O O Si Si Si O O O O O O O Si O O O Si O O Si Si O O Hf Hf O Hf Hf O Hf O O O O O Hf O O O O Hf O O Hf Hf Hf Hf Hf O Hf O O Hf Hf O O O O O O O O Hf O O Hf O Hf O O O O O Hf O O Hf O O O O O Hf O O O O Hf O Hf O O O Hf O O Ba Ba O Mg Ba Mg O Ba O Ba Ba O O O O", "tags": "1110001010101101001111000100110001011100111010110101001111011100011100002121211222111211111221211111222121112222222222212111111221222111211212221111111111111111", "positions_angstrom": [[7.714, 0.429, 10.054], [0.82, 8.035, 8.732], [8.846, 7.592, 12.074], [3.056, 2.138, 5.133], [9.836, 2.84, 7.426], [6.588, 8.017, 8.383], [8.579, 6.15, 11.337], [6.633, 6.939, 7.179], [2.411, 8.204, 8.95], [5.746, 5.693, 6.691], [4.366, 3.799, 10.853], [9.728, 3.36, 5.872], [9.637, 9.291, 10.155], [8.824, 3.322, 16.375], [7.892, 8.933, 8.228], [2.834, 3.365, 10.413], [4.562, 0.267, 6.301], [6.863, 2.815, 7.366], [5.651, 6.586, 11.077], [8.596, 2.325, 11.697], [6.374, 0.845, 12.242], [6.214, 7.484, 9.817], [1.737, 2.535, 5.967], [1.404, 1.349, 7.043], [3.181, 6.99, 6.546], [0.09, 6.714, 9.418], [0.522, 5.616, 8.375], [4.098, 9.515, 7.167], [9.607, 8.987, 11.757], [2.322, 8.087, 15.318], [2.936, 9.624, 8.319], [5.341, 8.984, 8.056], [10.031, 4.957, 5.997], [0.685, 8.863, 12.157], [1.696, 6.51, 6.145], [1.746, 2.164, 10.775], [2.736, 8.247, 10.548], [0.781, 5.278, 17.48], [3.284, 7.019, 8.181], [5.412, 4.876, 8.052], [1.676, 7.648, 11.672], [0.72, 1.762, 9.49], [4.58, 5.426, 10.639], [1.871, 3.975, 6.735], [0.696, 2.842, 11.86], [6.883, 3.196, 5.771], [9.728, 3.339, 12.303], [8.22, 3.308, 14.846], [3.531, 8.483, 6.044], [9.655, 3.308, 13.938], [0.426, 2.668, 5.011], [1.614, 6.896, 14.434], [5.512, 3.273, 8.166], [0.095, 1.511, 7.999], [9.024, 6.505, 9.767], [7.024, 5.774, 11.493], [0.851, 6.539, 10.839], [9.407, 4.851, 11.81], [6.562, 4.777, 5.642], [2.221, 5.588, 15.217], [8.838, 10.256, 12.423], [8.692, 10.044, 9.08], [9.449, 0.382, 7.901], [4.343, 6.039, 5.966], [8.344, 2.953, 5.164], [7.86, 0.886, 11.669], [5.338, 2.95, 9.74], [5.145, 7.613, 12.164], [0.892, 5.282, 6.837], [4.426, 1.811, 5.924], [4.299, 2.592, 7.347], [5.72, 2.302, 5.076], [6.977, 1.422, 23.334], [10.16, 1.095, 19.792], [1.724, 0.279, 23.753], [0.259, 4.781, 19.352], [3.476, 1.429, 23.333], [5.198, 9.32, 20.188], [-0.162, 8.194, 19.418], [1.721, 5.532, 23.761], [-0.026, 2.682, 21.754], [8.724, 7.972, 23.702], [0.734, 6.547, 19.872], [8.703, 4.477, 20.027], [3.485, 2.69, 19.629], [5.229, 0.278, 23.756], [6.915, 4.818, 18.166], [10.092, 2.8, 18.606], [1.842, 9.068, 20.05], [6.483, 0.251, 19.398], [8.131, 1.518, 19.611], [-0.028, 5.208, 21.946], [3.472, 6.682, 23.331], [1.945, -0.353, 18.177], [8.725, 9.34, 22.224], [5.504, 8.288, 17.043], [7.268, 6.056, 19.727], [4.988, 4.02, 20.08], [8.026, 3.088, 18.273], [6.646, 1.75, 17.516], [8.722, 5.53, 23.764], [-0.027, 1.425, 23.334], [5.225, 9.343, 22.228], [3.771, 3.297, 17.672], [5.224, 5.534, 23.76], [0.929, 8.187, 17.668], [4.627, 1.084, 19.005], [1.791, 1.238, 19.484], [6.976, -0.043, 21.936], [5.223, 2.721, 23.708], [8.725, 2.717, 23.716], [1.723, 9.346, 22.224], [1.721, 7.973, 23.697], [-0.027, 7.934, 21.744], [6.975, 6.679, 23.333], [-0.027, -0.04, 21.938], [8.724, 4.089, 22.241], [6.983, 2.68, 21.755], [5.22, 7.975, 23.703], [2.631, 0.792, 16.67], [3.475, 7.934, 21.745], [7.343, 4.612, 14.569], [2.332, 6.756, 17.089], [1.834, 3.899, 20.116], [0.043, 6.948, 14.359], [4.657, 1.539, 16.799], [5.104, -0.416, 16.114], [6.979, 7.929, 21.746], [3.473, 5.207, 21.948], [4.438, 6.517, 16.636], [3.477, -0.04, 21.94], [5.224, 4.095, 22.238], [1.726, 2.72, 23.708], [4.469, 2.062, 14.932], [6.886, 9.457, 18.051], [3.488, 8.702, 17.925], [-0.028, 6.681, 23.33], [8.698, 7.039, 18.883], [3.746, 7.832, 19.73], [8.723, 0.274, 23.754], [9.014, 9.63, 20.185], [6.976, 5.206, 21.947], [1.721, 4.093, 22.237], [3.476, 2.682, 21.751], [6.82, 7.84, 15.704], [1.29, 3.219, 16.112], [8.846, 6.295, 16.081], [7.457, 1.944, 14.499], [4.788, 5.118, 18.243], [5.052, 5.826, 14.238], [5.779, 2.292, 13.51], [4.802, 3.46, 12.334], [4.718, 10.21, 10.693], [3.132, 6.17, 18.849], [7.92, -0.193, 15.822], [3.173, -0.237, 14.294], [2.552, 0.915, 11.362], [-0.065, -0.073, 18.202], [2.39, 7.019, 12.944], [5.601, 6.99, 19.064]]}, "run_times": ["melt and quench of 2 cells with the learned potential PET-MAD, 64 runs (160 atoms): 1,938 to 5,224 s each on 4 vCPUs (AMD EPYC, Intel Xeon).", "r²SCAN relaxation, 127 runs (160 atoms): 118 to 1,087 s each on 16 vCPUs (AMD EPYC, Intel Xeon).", "HSE06 single point, 4 runs (160 atoms): 480 to 941 s each on 16 vCPUs (AMD EPYC, Intel Xeon)."]}